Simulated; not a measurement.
{"formula": "Ni2Ir2Cu", "space_group": "P-1", "property": "electric field gradients and quadrupole couplings", "method": {"name": "r²SCAN", "program": "our DFT code", "known_error": "These runs use our DFT code's usual PAW data, as the ground state did."}, "notes": ["The gradients are for atoms at rest. Vzz is the tensor's principal value of largest size. A coupling is the size of eQVzz/h, for the isotope's tabulated quadrupole moment Q (Stone, IAEA, INDC(NDS)-0833, 2021). A site's number counts its element's sites in the structure's order.", "Spin–orbit coupling is left out, which can move the gradients at and beside Ir. In our tests it moved some heavy elements' by next to nothing, and Bi's in Bi₂Se₃ by over half.", "The gradients are those of the magnetic state, whose order, uneven filling of the orbitals or slight distortion can give a site a gradient or an asymmetry that the structure's symmetry forbids. Where it makes a site's atoms differ, the largest is given. An NQR line leaves out the hyperfine field of that order, which would split it."], "caution": "Some of these results are doubtful; see the notes after them.", "structure": {"cell": {"a": 4.484, "b": 4.526, "c": 6.761, "alpha": 109.16, "beta": 102.36, "gamma": 99}, "sites": [["Ni", "2i", 0.2444, 0.2025, 0.1548], ["Ni", "2i", 0.2528, 0.8081, 0.3554], ["Ir", "2i", 0.2481, 0.604, 0.95], ["Ir", "2i", 0.2497, 0.0008, 0.7481], ["Cu", "2i", 0.2546, 0.403, 0.5446]], "relaxed_in": "r²SCAN", "starting_structure": "a calculated one from the Alexandria database"}, "values": {"sites": {"Ni1": {"Vzz_1e21_V_per_m2": -2.34, "asymmetry": 0.17, "isotope": "61Ni", "quadrupole_coupling_size_MHz": 9.18, "highest_NQR_line_MHz": 4.61}, "Ni2": {"Vzz_1e21_V_per_m2": -3.31, "asymmetry": 0.08, "isotope": "61Ni", "quadrupole_coupling_size_MHz": 13.0, "highest_NQR_line_MHz": 6.5}, "Ir1": {"Vzz_1e21_V_per_m2": 2.66, "asymmetry": 0.39, "Vzz_axis": "at 36° to its shortest bond (to Ni)", "isotope": "191Ir", "quadrupole_coupling_size_MHz": 52.5, "highest_NQR_line_MHz": 26.9}, "Ir2": {"Vzz_1e21_V_per_m2": -4.12, "asymmetry": 0.67, "Vzz_axis": "towards a neighbouring Ni", "isotope": "191Ir", "quadrupole_coupling_size_MHz": 81.3, "highest_NQR_line_MHz": 43.5}, "Cu": {"Vzz_1e21_V_per_m2": 1.18, "asymmetry": 0.26, "isotope": "63Cu", "quadrupole_coupling_size_MHz": 6.25, "highest_NQR_line_MHz": 3.16}}}, "ground_state": {"method": "r²SCAN", "program": "our DFT code", "energy_above_hull_meV_per_atom": 58, "magnetic_order": "antiferromagnetic", "kind_of_order_is_decided_in_this_method": false}, "notes_on_the_results": {"notes": ["By Löwdin's projections in our DFT code, Ir1's d orbitals hold 7.92 electrons, and dxy + dx²−y² − (dxz + dyz)/2 − dz² is +0.08, with z along the axis of Vzz; Ir2's d orbitals hold 8.01 electrons, and dxy + dx²−y² − (dxz + dyz)/2 − dz² is −0.09, with z along the axis of Vzz. These counts move charge from anions to cations, so they compare only between sites with like neighbours, and to about 0.03 electron. A positive imbalance makes Vzz more positive, but uneven p orbitals, which aren't counted, often outweigh it.", "The gradient at Ir1 and Ir2 is less sure than the known error says.", "The gradient at Ni1 and Ni2 is less sure than the known error says. In our repeats of gradients over 0.3 × 10²¹ V/m² that passed our other checks, our DFT code's and VASP's sizes differed by over a quarter at 17 of 48 sites of Ni, against 4% of the sites of most other elements.", "At Ni1, Ni2 and Cu, a coarser mesh of k-points may change the gradient by up to a quarter, or by 0.04 × 10²¹ V/m² where it is small.", "The remaining notes are on the crystal's structure and ground state.", "The magnetic order is undecided, since the lowest states are too close to rank with confidence. DFT often gives a metal weak moments that the real one lacks, so this one's may not be real.", "Spin–orbit coupling takes the ground state's largest spin moment from 0.39 to 0.23 μB."]}, "run_times": {"this_property": ["Our DFT code, r²SCAN single point with electric field gradients (20 atoms, 784 k-points, spin-polarised): 2.3 min on 60 vCPUs (Intel Xeon).", "Our DFT code, r²SCAN single point with electric field gradients on a coarser k-mesh as a check (20 atoms, 384 k-points, spin-polarised): 4.7 min on 16 vCPUs (Intel Xeon).", "Our DFT code, r²SCAN single point (20 atoms, 480 k-points, spin-polarised): 3.8 min on 16 vCPUs (AMD EPYC).", "Together these used 4.6 vCPU-hours."]}}